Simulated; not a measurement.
{"formula": "C14H13AgBF4N5", "space_group": "P-1", "property": "band gap", "method": {"name": "HSE06, without phonons or spin–orbit coupling, but for the values that name the coupling", "program": "dft", "known_error": "In our tests on 80 compounds of Cu or Ag, HSE06 missed the measured gap by 0.35 eV on average, and was usually too narrow."}, "notes": ["Coordinates of k are in the reciprocal axes of the conventional cell."], "structure": {"cell": {"a": 7.238, "b": 9.537, "c": 11.893, "alpha": 74.94, "beta": 75.02, "gamma": 84.24}, "sites": [["Ag", "2i", 0.2096, 0.4817, 0.4755], ["B", "2i", 0.3135, 0.0918, 0.7938], ["C", "2i", 0.0585, 0.3456, 0.0913], ["C", "2i", 0.0947, 0.2878, 0.2094], ["C", "2i", 0.1192, 0.1388, 0.2549], ["C", "2i", 0.1066, 0.3801, 0.2809], ["C", "2i", 0.1455, 0.0886, 0.3701], ["C", "2i", 0.1507, 0.1869, 0.4366], ["C", "2i", 0.2042, 0.7673, 0.2112], ["C", "2i", 0.234, 0.8316, 0.0842], ["C", "2i", 0.3403, 0.7336, 0.5468], ["C", "2i", 0.3565, 0.5144, 0.6847], ["C", "2i", 0.3832, 0.8095, 0.6213], ["C", "2i", 0.4049, 0.5825, 0.7632], ["C", "2i", 0.4148, 0.7339, 0.7312], ["C", "2i", 0.4391, 0.4932, 0.8751], ["N", "2i", 0.0154, 0.4817, 0.057], ["N", "2i", 0.1351, 0.3314, 0.391], ["N", "2i", 0.1801, 0.716, 0.313], ["N", "2i", 0.3231, 0.5889, 0.5792], ["N", "2i", 0.488, 0.5511, 0.9491], ["H", "2i", 0.0676, 0.2716, 0.0335], ["H", "2i", 0.1135, 0.0642, 0.2014], ["H", "2i", 0.0933, 0.4967, 0.2475], ["H", "2i", 0.1022, 0.8875, 0.0654], ["H", "2i", 0.1625, -0.0265, 0.4077], ["H", "2i", 0.1709, 0.1535, 0.5271], ["H", "2i", 0.2757, 0.7475, 0.0342], ["H", "2i", 0.3194, 0.7867, 0.4585], ["H", "2i", 0.3419, 0.3976, 0.7077], ["H", "2i", 0.3483, 0.909, 0.0561], ["H", "2i", 0.3909, 0.9269, 0.5939], ["H", "2i", 0.4202, 0.3764, 0.895], ["H", "2i", 0.448, 0.7906, 0.7911], ["F", "2i", 0.1711, -0.0113, 0.8307], ["F", "2i", 0.2699, 0.1887, 0.8688], ["F", "2i", 0.3211, 0.1694, 0.6745], ["F", "2i", 0.491, 0.0214, 0.8007]], "relaxed_in": "r²SCAN+rVV10", "starting_structure": "a measured one from the Crystallography Open Database"}, "values": {"band_gap_eV": 3.19, "gap_type": "indirect, but nearly direct", "valence_top_at": "zone-boundary point k = (0, 0, 0.5)", "conduction_bottom_at": "zone-boundary point k = (0, 0.5, 0.5)", "least_direct_gap_eV": 3.21, "least_direct_gap_at": "zone-boundary point k = (0, 0.5, 0.5)", "band_gap_with_spin_orbit_eV": 3.17}, "ground_state": {"method": "r²SCAN+rVV10", "program": "dft", "energy_above_hull_meV_per_atom": 271, "band_gap_eV": 2.14, "magnetic_order": "none"}, "notes_on_the_results": {"notes": ["The gap with spin–orbit coupling is HSE06's, less the 0.02 eV that the coupling takes from the gap in r²SCAN on this structure.", "The remaining notes are on the crystal's structure and ground state.", "Its volume ends 6% smaller than in the measured structure from which it began. The calculation leaves out thermal and zero-point expansion."]}, "run_times": {"this_property": ["HSE06 single point with band energies (76 atoms, 12 k-points, bands at 7 k-points): 54 s on 32 vCPUs (AMD EPYC).", "r²SCAN single point, 2 runs (76 atoms): 10 s (18 k-points) and 27 s (60 k-points) on 16 vCPUs (AMD EPYC).", "r²SCAN single point with band energies, 2 runs (76 atoms, 18 k-points): 26 s (bands at 40 k-points) and 30 s (bands at 67 k-points) on 16 vCPUs (AMD EPYC).", "r²SCAN+SOC single point with band energies (76 atoms, 18 k-points, with a search for the band edges over many further k-points): 47 s on 16 vCPUs (AMD EPYC).", "Together these used 66 vCPU-minutes.", "Of these, the runs added for a study of the band edges with spin–orbit coupling (methods run: r²SCAN, r²SCAN+SOC) used 37 vCPU-minutes.", "A calculation may also rest on runs that weren't added for it."]}}